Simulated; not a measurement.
{"formula": "Li6Mn2O5F2", "space_group": "P1", "property": "magnetic ground state among collinear orders", "method": {"name": "r²SCAN+U (U = 1.7 eV on Mn)", "program": "dft", "known_error": "On oxides and halides with a U in our tests, it told rightly whether a magnet has a net moment or is an antiferromagnet in 158 of 184, missed measured ordered moments by 0.3 μB on average, and gave an order to 10 of 11 that really have none. Its competing phases and elements may have used any of our builds. Put on one zero, their energies agreed within 0.13 meV per atom in nine of ten, but about one magnetic run in fifty ended in another state."}, "notes": ["The moments are spins alone, and a site's is that within a sphere whose radius is about 0.4 of its atom's shortest bond.", "A label such as Mn1 counts that element's sites, in the structure's order.", "In our tests on oxides, the gap in r²SCAN with a U missed measured ones by 0.5 eV on average, and was about as often too wide as too narrow."], "caution": "Some of these results are doubtful; see the notes after them.", "values": {"magnetic_order": "ferrimagnetic", "kind_of_order_is_decided_in_this_method": true, "net_moment_μB_per_formula_unit": 0.0, "site_moments_μB": {"Mn1": 3.26, "Mn2": -3.31, "Mn3": 3.26, "Mn4": -3.3, "O4": -0.03, "O6": -0.07, "F2": -0.03, "F4": 0.06}, "list_of_orders": [{"order": "spins opposed in all of the Mn2–Mn4 pairs at 2.98 Å, none of the Mn1–Mn3 pairs at 3.13 Å, all of the Mn1–Mn4 pairs at 3.86 Å, all of the Mn2–Mn3 pairs at 3.86 Å, all at 3.93 Å and all of the Mn1–Mn4 pairs at 3.98 Å", "energy_meV_per_magnetic_atom": -27}, {"order": "the ground state's order (spins opposed in none of the Mn2–Mn4 pairs at 2.98 Å, none of the Mn1–Mn3 pairs at 3.13 Å, all of the Mn1–Mn4 pairs at 3.86 Å, all of the Mn2–Mn3 pairs at 3.86 Å, all at 3.93 Å and all of the Mn1–Mn4 pairs at 3.98 Å)", "energy_meV_per_magnetic_atom": -27}, {"order": "spins opposed in all of the Mn2–Mn4 pairs at 2.98 Å, all of the Mn1–Mn3 pairs at 3.13 Å, all of the Mn1–Mn4 pairs at 3.86 Å, all of the Mn2–Mn3 pairs at 3.86 Å, all at 3.93 Å and all of the Mn1–Mn4 pairs at 3.98 Å", "energy_meV_per_magnetic_atom": -25}, {"order": "parallel spins", "energy_meV_per_magnetic_atom": 0}]}, "structure": {"cell": {"a": 5.718, "b": 5.715, "c": 9.758, "alpha": 92.75, "beta": 97.09, "gamma": 117.73}, "sites": [["Li", "1a", 0, 0, 0], ["Li", "1a", -0.0179, 0.7121, 0.512], ["Li", "1a", 0.1413, 0.5526, 0.7309], ["Li", "1a", 0.1845, 0.3444, 0.2227], ["Li", "1a", 0.4044, 0.6788, 0.5367], ["Li", "1a", 0.4271, 0.1592, 0.5083], ["Li", "1a", 0.4647, 0.9825, 0.0129], ["Li", "1a", 0.5096, 0.5051, 0.0315], ["Li", "1a", 0.6677, 0.5303, 0.7078], ["Li", "1a", 0.6996, 0.1076, 0.7229], ["Li", "1a", 0.7312, 0.3412, 0.2246], ["Li", "1a", 0.7424, 0.8981, 0.2194], ["Mn", "1a", 0.1892, 0.0706, 0.7543], ["Mn", "1a", 0.2339, 0.8618, 0.2503], ["Mn", "1a", 0.9273, 0.1874, 0.4837], ["Mn", "1a", 0.9859, 0.4806, 0.9899], ["O", "1a", 0.0716, 0.0114, 0.3674], ["O", "1a", 0.0436, 0.2565, 0.8569], ["O", "1a", 0.1077, 0.7945, 0.8788], ["O", "1a", 0.2632, 0.3338, 0.6178], ["O", "1a", 0.3189, 0.8946, 0.6452], ["O", "1a", 0.3629, 0.6883, 0.1318], ["O", "1a", 0.5914, 0.0554, 0.357], ["O", "1a", 0.8094, 0.3736, 0.5937], ["O", "1a", 0.8478, 0.1865, 0.093], ["O", "1a", 0.8921, 0.6792, 0.1257], ["F", "1a", 0.1217, 0.5347, 0.3757], ["F", "1a", 0.3675, 0.2051, 0.1238], ["F", "1a", 0.5808, 0.3533, 0.8688], ["F", "1a", 0.7672, 0.8358, 0.6126]], "relaxed_in": "r²SCAN+U (U = 1.7 eV on Mn)", "starting_structure": "a calculated one from the Materials Project"}, "ground_state": {"method": "r²SCAN+U", "program": "dft", "energy_above_hull_meV_per_atom": 85}, "notes_on_the_results": {"notes": ["By their coarse meshes of k-points, the list's energies can be several meV off.", "Its opposed Mn moments are equal, as in an antiferromagnet, and it counts as ferrimagnetic only because no symmetry relates their sites. Spins are parallel out to 3.13 Å, and opposed in all of the Mn1–Mn4 pairs at 3.85 Å and in all of the Mn2–Mn3 pairs at 3.86 Å. The pairs that O or F bridges at over 140° are Mn–O–Mn at 3.85 to 3.97 Å (165 to 176°), all opposed; and Mn–F–Mn at 4.30 Å (156°) and 4.32 Å (168°), all opposed.", "No state is clearly lower than this one, of those found from 37 collinear starts. The list's distances and energies, per Mn, are from rougher runs with fewer k-points, on the structure relaxed from parallel spins. With the two compared states relaxed and with the full k-points, this state lies 29 meV per Mn below parallel spins. The list leaves out further states, from −25 up.", "The electrons with a U may settle in several states, and this is the lowest that a search found in this cell."]}}